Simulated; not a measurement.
{"formula": "Cu2CdSiSe2S2", "space_group": "C2", "property": "point defect", "of": {"defect": "Se vacancy"}, "method": {"name": "DD-RSH-CAM supercell at one k-point, with the atoms held where r²SCAN left them after a search in PBEsol, and corrected for its size", "program": "VASP 6.6.1, with our DFT code for the band gap and the permittivities, and pydefect 0.10.1 for the correction", "known_error": "Seven anion vacancies' levels were 0.2 eV from measured ones on average."}, "notes": ["Charges from +2 to −2 were calculated, in a supercell of 48 atoms whose images lie 10.3 Å apart. There, at one mean-value k-point, away from Γ, VASP relaxed 14 defect structures with PBEsol, and then, with r²SCAN, the best at each charge that the defect held. A relaxation stops, often at its first step in the second functional, once it is predicted to gain under 4 meV more in the first or 8 meV in the second, and that gain is counted. One that runs out of steps may have up to 50 meV left. The size correction (after Kumagai and Oba) uses a static permittivity of 9.6 to 10.7 by axis.", "Only the nearest neighbours are listed, so longer bonds may be left out.", "The remaining notes are on the crystal's structure and ground state.", "r²SCAN puts Cu's and Ag's filled d levels too high, so such a compound's gap is typically 0.6 to 1.1 eV too narrow, and can close."], "caution": "Some of these results are doubtful; see the notes after them.", "values": {"host_band_gap_eV": 2.41, "stable_charges": [2, 0, -1], "transition_levels": [{"charges": "+2/0", "above_valence_band_eV": 0.69, "below_conduction_band_eV": 1.72}, {"charges": "0/-1", "above_valence_band_eV": 2.32, "below_conduction_band_eV": 0.08}]}, "structure": {"cell": {"a": 11.878, "b": 5.59, "c": 5.598, "beta": 117.18}, "sites": [["Cu", "4c", 0.2504, 0, 0.2791], ["Cd", "2a", 0, 0.4972, 0], ["Si", "2b", 0, 0.018, 0.5], ["Se", "4c", 0.1342, 0.7866, 0.8546], ["S", "4c", 0.1269, 0.2277, 0.4059]], "relaxed_in": "r²SCAN", "starting_structure": "a calculated one from the Open Quantum Materials Database"}, "ground_state": {"method": "r²SCAN", "program": "our DFT code", "energy_above_hull_meV_per_atom": 12, "magnetic_order": "none"}, "notes_on_the_results": {"notes": ["VASP then ran DD-RSH-CAM on five of the defect's structures and on the perfect cell, with the atoms held. Those are the states that were stable in r²SCAN or might become so, and the hybrid hasn't tested any other charge. The valence-band top is the perfect cell's highest level, moved by r²SCAN's step from its k-point to the true top, and the gap of 2.4 eV is DD-RSH-CAM's by our DFT code. DD-RSH-CAM's share of exact exchange falls from 100% at short range to 13% at long range, which is the inverse of the crystal's electronic permittivity, and is half way between at 0.4 Å. In our tests DD-RSH-CAM gives Cu₂O its measured gap, but makes those of CuCl, CuBr and CuI 0.5 to 0.8 eV too wide.", "As the Fermi level rises through the gap, the defect's charge goes from +2 to 0, then −1. (+2/0) lies 0.69 eV above the valence-band top and 1.72 eV below the conduction-band bottom. It takes more than one electron at once (negative U), and there the charge +1 lies 0.60 eV higher. (0/−1) lies 2.32 eV above the valence-band top and 0.08 eV below the conduction-band bottom.", "Counting from the valence-band top, the study from r²SCAN's energies, in HSE06's gap of 1.9 eV, has (+2/0) at 0.30 eV; (0/−1) at 1.72 eV. That puts (+2/0) 1.56 eV and (0/−1) 0.14 eV below HSE06's conduction-band bottom.", "At a charge of +2, its nearest Si (at first 2.29 Å away) moves about 0.9 Å outwards, its 2 nearest Cu (at first 2.44 Å away) move about 0.55 Å outwards, and its nearest Cd (at first 2.65 Å away) moves about 0.55 Å outwards. At a charge of 0, one Cd atom nearby moves 1.1 Å towards the site, and then has 1 Si at 2.66 Å, 1 S at 2.71 Å, 1 Se at 2.77 Å and 1 Cu at 3.44 Å. At a charge of −1, with one unpaired electron and 49% of the atoms' spin on one Cd and one Si, one Cd atom nearby moves 1.9 Å towards the site, and then has 1 Si at 2.69 Å, 2 Cu at 2.76 to 2.85 Å and 1 Se at 3.26 Å.", "The level (0/−1) lies so near the conduction-band bottom that the charge −1 may not be stable."]}, "run_times": {"this_property": ["Our DFT code, r²SCAN DFPT permittivity and Born charges with their ground state (8 atoms, 128 k-points, 726-point k-mesh for the density and further k-points of its own for the field's response): 2.1 min on 16 vCPUs (AMD EPYC).", "Our DFT code, RPA@r²SCAN dielectric matrix at one q-point with its ground state (8 atoms, 4 k-points, 690 empty bands, 150 eV screening cutoff): 13 s on 16 vCPUs (AMD EPYC).", "Our DFT code, DD-RSH-CAM single point (8 atoms, 5×5×5 k-mesh): 2.2 min on 16 vCPUs (AMD EPYC).", "Our DFT code, DD-RSH-CAM's screened stand-in single point with band energies (8 atoms, 5×5×5 k-mesh, bands at 2 k-points): 2.9 min on 16 vCPUs (AMD EPYC).", "Our DFT code, r²SCAN single point (8 atoms, 60 k-points): 9 s on 4 vCPUs (Intel Xeon 6975P-C).", "Our DFT code, HSE06 single point with band energies (8 atoms, 5×5×5 k-mesh, bands at 2 k-points): 2.1 min on 16 vCPUs (AMD EPYC).", "Our DFT code, r²SCAN single point with band energies (8 atoms, 128 k-points, bands at 4 k-points): 16 s on 4 vCPUs (AMD EPYC).", "Our DFT code, r²SCAN DFPT Γ-point phonons, permittivity and Born charges with their ground state (8 atoms, 128 k-points, 363-point k-mesh for the density and further k-points of its own for the field's response): 6.0 min on 4 vCPUs (Intel Xeon 6975P-C).", "pydefect, finite-size charge corrections, 18 runs: 2 to 3 s each on 4 vCPUs (AMD EPYC), summing to 41 s.", "Its runs, timed or not, include those on the perfect crystal, and the semilocal search for the defect's structures."]}}